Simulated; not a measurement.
{"formula": "V3Ni4Ga2", "space_group": "P-3m1", "property": "magnetic moments under pressure", "method": {"name": "r²SCAN, from cells of slightly less and more volume with the shape and atoms relaxed, at 0 K", "program": "dft", "known_error": "In our tests of r²SCAN on three strongly magnetic metals, the net moment's fall with pressure was within 12% of the measured one in two of them, but three times too small in YFe₂, and in 29 crystals whose d ln m/d ln V was 1 or more, another meta-GGA found no magnetic order in half, and typically differed by a factor of two in the rest."}, "notes": ["The remaining notes are on the crystal's structure and ground state.", "r²SCAN can give a metal moments that are too large, or that the real one lacks, and can choose the wrong order."], "caution": "The crystal's structure or ground state is in some doubt; see the notes after the results.", "values": {"log_moment_slope_with_log_volume": 1.74, "hydrostatic_bulk_modulus_GPa": 196}, "structure": {"cell": {"a": 4.059, "c": 7.606}, "sites": [["V", "1a", 0, 0, 0], ["V", "2d", "1/3", "2/3", 0.4334], ["Ni", "2c", 0, 0, 0.3341], ["Ni", "2d", "1/3", "2/3", 0.0979], ["Ga", "2d", "1/3", "2/3", 0.7784]], "relaxed_in": "r²SCAN", "starting_structure": "a calculated one from the Alexandria database"}, "ground_state": {"method": "r²SCAN", "program": "dft", "energy_above_hull_meV_per_atom": 30, "magnetic_order": "antiferromagnetic", "kind_of_order_is_decided_in_this_method": false}, "notes_on_the_results": {"notes": ["With 2% less and more volume (steps of 0.02 in ln V), and the shape and atoms relaxed, in the same magnetic order, the pressure changes by +4.11 and −3.75 GPa, which is a bulk modulus of 196 GPa. Each 1% of volume changes a by 0.33% and c by 0.34%.", "The integral of the spin density's size, which is 0.41 μB per atom, changes by −3.44% when squeezed and by +3.50% when stretched, so d ln m/d ln V is 1.74.", "The remaining notes are on the crystal's structure and ground state.", "The magnetic order is undecided, since the lowest states are too close to rank with confidence."]}, "run_times": {"this_property": ["r²SCAN relaxation in a fixed cell, 5 runs (18 atoms, 576 k-points, spin-polarised): from 25 s (1 step) to 1.9 min (4 steps) on 16 vCPUs, summing to 4.4 min."]}}